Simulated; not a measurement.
{"title": "Ge(OH)₂ leaving (*Si)Ge(OH)₃, on Si(111), with one H on each top Si atom", "sort": "elimination of a divalent product", "process": "chemical etching, by neutral molecules or atoms in a vacuum, with no ions, light or solvent", "equation": "(*Si)Ge(OH)₃ → *Si(OH) + Ge(OH)₂(g)", "notation": "A star marks an atom that is bound to the rest of the solid, a dot a dangling bond, and (g) one molecule or atom in the gas.", "surface": "Si(111), with one H on each top Si atom. In place of one H, a further Ge atom with OH, OH and OH was bound to the surface.", "series": [{"series": "A surface atom hands back one end group and leaves with two (the surface: Si(111), with one H on each top Si atom; the site: 1; the atom's bonds to the solid: 1; the added atom: Ge; the group that moves: OH)", "what_changes": "the atom's end groups", "here": "(OH)₃"}], "method": {"slab": "The slab was cut from the bulk crystal, with 3 bilayers and an H-capped back. The lowest bilayer and its H are held. For this record DFT relaxed all but the 27 held atoms of the slab's 78 (GeSi₅₄H₂₀O₃), in a periodic cell of 11.53 by 11.53 Å at 120° (1.15 nm²) that is 25 Å high.", "dft": "Plane-wave PAW DFT, with a cutoff of 540 eV (around which the plane waves fade out), a 2×2 mesh of k-points shifted from Γ by 0.5 and 0.5 of a step, Gaussian smearing of 0.01 eV and a dipole correction. Each gas is one molecule in a box, at the same cutoff. Structures were converged on r²SCAN+rVV10's own forces, to 0.03 eV/Å unless a doubt says otherwise, by our optimiser, in which a learned potential only chooses the next point. Each energy is then a single point with a search for lower electronic states, magnetic ones included. The values in HSE06-D3(BJ), rev-vdW-DF2, RPBE and ωB97M-V are such single points on r²SCAN+rVV10's structures, and not those methods' own minima or saddles. RPBE has no dispersion term, so can put a state that dispersion binds, as it does a large adsorbed molecule, far too high.", "search": "Paths were searched with the potential PET-MAD (PET-MAD-S 1.6, learned from r²SCAN without spin), with D3(BJ) added. From 3 choices of reacting atoms it relaxed 112 poses with the bonds half made, tried to climb from 17 of them to saddles, and drove the bonds from 10 other starts, and found 11 paths, repeats included. 4 of the lowest paths were then tried in DFT. The record gives the lowest, preferring those without side reactions. Each saddle has a negative curvature in DFT, and was followed down on both sides. A lower path, or another reaction altogether, may exist. Beside those counts, a second search from 40 new starts, with another learned potential, offered DFT two further paths. The path that is given came from it. The lowest product was also sought by a second search, from new starts.", "clusters": "A value “on a cluster” is the slab's in ωB97M-V, plus the named method's less ωB97M-V's on H12GeO3Si4, which is cut from each structure around the reacting atoms, with H on its 9 cut bonds. A gas is its own cluster. Those runs are the DFT code's, all-electron and scalar-relativistic, with the functionals in x2c-TZVPPall with added diffuse functions, and with no counterpoise correction. CCSD(T) is on restricted Hartree–Fock orbitals, with a frozen core and frozen natural orbitals, in x2c-TZVPPall, and MP2 adds the step to x2c-QZVPPall with diffuse functions, without extrapolating. Whatever the cluster leaves out, such as most of a molecule's binding by dispersion, stays the hybrid's. As a test of the cut, the change from r²SCAN+rVV10 to ωB97M-V in the barrier differs by 0.02 eV between cluster and slab, or 2% of that value.", "zero_point_terms": "They are harmonic, from the vibrations of 11 atoms at and around the reacting bonds, with all the others held.", "warnings": "The optimiser's points go through the program's interface for dynamics, which can warn of a trajectory's energy whenever the search jumps to an unrelated structure. A real change of electronic state at a given structure shows against its single point, and is then listed as a doubt."}, "known_errors": ["Against seven measured activation energies of eliminations from silanes, halodisilanes and germanes in the gas, r²SCAN+rVV10 with zero-point terms was off by 0.18 eV on average (8%), and missed our mark on the changes between like reactions (0.28 eV off, or about 100% of their mean size). On those molecules ωB97M-V (7%) and CCSD(T) (5%) met our marks. Taking SiF₂, SiCl₂, GeCl₂ or GeBr₂ out of a whole dimer on a perfect (100) terrace needed about twice the energy that their measured desorption temperatures imply (2.1 eV or 93% more, for an assumed prefactor of 10¹⁴ per second), which missed our mark, so a real face probably loses them by another route.", "In a random 44 steps with a whole barrier, a harder search from another seed moved that by a mean 0.04 eV (3%), and lowered no highest saddle by over 0.05 eV, but in two it found only a barrier 0.3 or 0.5 eV (5 or 48%) higher. Of eight with a partial or stray path, it lowered one by 1.05 eV (75% of those barriers' mean). Of 11 with no barrier, it gave a saddle in one. ", "Energies are electronic ones, extrapolated to no smearing, with no zero-point, thermal or entropy terms and no spin–orbit coupling. They hold for this slab and coverage, and the slab's size wasn't varied for this case."], "reacting_bonds": {"mechanism_searched": "The reacting Ge atom hands OH to the Si atom below it, and leaves.", "site_and_mechanism": "directly", "bonds_to_form": ["Si46–O75"], "bonds_to_break": ["Ge72–O75", "Ge72–Si46"]}, "outcome": "One saddle was found on the path.", "values": [{"quantity": "barrier", "definition": "The energy of the saddle less that of the surface before the step.", "eV": {"r²SCAN+rVV10": 1.08, "CCSD(T) on a cluster": 1.23, "HSE06-D3(BJ)": 1.17, "rev-vdW-DF2": 0.92, "RPBE": 1.01, "ωB97M-V": 1.12}, "agreement": "The slab's 4 methods with dispersion span 0.25 eV, or 23% of r²SCAN+rVV10's value.", "zero_point_term_to_add_eV": {"r²SCAN+rVV10": -0.02}}, {"quantity": "reverse barrier", "definition": "The energy of the saddle less that of the path's end.", "eV": {"r²SCAN+rVV10": 0.98, "CCSD(T) on a cluster": 1.16, "HSE06-D3(BJ)": 1.03, "rev-vdW-DF2": 1.1, "RPBE": 1.24, "ωB97M-V": 1.2}, "agreement": "The slab's 4 methods with dispersion span 0.22 eV, or 22% of r²SCAN+rVV10's value.", "zero_point_term_to_add_eV": {"r²SCAN+rVV10": -0.03}}, {"quantity": "reaction energy", "definition": "The energy of the products apart less that of the surface before the step. It's negative where the step releases energy. The surface after was relaxed from this path's end, and may not be in its lowest form.", "eV": {"r²SCAN+rVV10": 0.53, "CCSD(T) on a cluster": 0.49, "HSE06-D3(BJ)": 0.67, "rev-vdW-DF2": 0.22, "RPBE": -0.22, "ωB97M-V": 0.36}, "agreement": "The slab's 4 methods with dispersion agree on the sign, and span 0.45 eV, or 85% of r²SCAN+rVV10's value. RPBE, without dispersion, has the opposite sign to r²SCAN+rVV10.", "zero_point_term_to_add_eV": {"r²SCAN+rVV10": -0.02}}, {"quantity": "reaction energy before anything leaves", "definition": "The energy of the path's end less that of the surface before the step.", "eV": {"r²SCAN+rVV10": 0.1, "CCSD(T) on a cluster": 0.08, "HSE06-D3(BJ)": 0.14, "rev-vdW-DF2": -0.18, "RPBE": -0.23, "ωB97M-V": -0.08}, "agreement": "The slab's 4 methods with dispersion disagree on the sign, and span 0.32 eV. RPBE, without dispersion, has the opposite sign to r²SCAN+rVV10.", "zero_point_term_to_add_eV": {"r²SCAN+rVV10": 0.01}}, {"quantity": "desorption energy of what leaves", "definition": "The energy of the products apart less that of the path's end. It includes the surface's relaxation afterwards, and no barrier to it was searched for.", "eV": {"r²SCAN+rVV10": 0.44, "CCSD(T) on a cluster": 0.41, "HSE06-D3(BJ)": 0.53, "rev-vdW-DF2": 0.4, "RPBE": 0.01, "ωB97M-V": 0.44}, "agreement": "The slab's 4 methods with dispersion agree on the sign, and span 0.13 eV, or 30% of r²SCAN+rVV10's value.", "zero_point_term_to_add_eV": {"r²SCAN+rVV10": -0.04}}], "rate_constants": {"about": "log₁₀ of rates in s⁻¹ over one saddle at one site, by harmonic transition-state theory. Each takes its method's energies, and r²SCAN+rVV10's quantum vibrations of the atoms that the zero-point terms cover, with those under 50 cm⁻¹ raised to that. The spread is that of the methods with dispersion. It isn't the whole error, since tunnelling, other paths, anharmonic motion and the other atoms' entropy are left out. None is given where a barrier is too low for the theory, or from a molecule that the method binds by under 3kT. They haven't been checked against measurements, and aren't rates of growth or etching.", "tables": [{"of": "From the surface before the step over the saddle.", "rates": [{"celsius": 25, "log10_per_second": {"r²SCAN+rVV10": -5.6, "CCSD(T) on a cluster": -8.3, "HSE06-D3(BJ)": -7.2, "rev-vdW-DF2": -2.9, "RPBE": -4.4, "ωB97M-V": -6.4}, "spread_in_decades": 5.4}, {"celsius": 250, "log10_per_second": {"r²SCAN+rVV10": 2.1, "CCSD(T) on a cluster": 0.6, "HSE06-D3(BJ)": 1.2, "rev-vdW-DF2": 3.6, "RPBE": 2.8, "ωB97M-V": 1.7}, "spread_in_decades": 3.0}, {"celsius": 600, "log10_per_second": {"r²SCAN+rVV10": 6.2, "CCSD(T) on a cluster": 5.3, "HSE06-D3(BJ)": 5.7, "rev-vdW-DF2": 7.1, "RPBE": 6.6, "ωB97M-V": 5.9}, "spread_in_decades": 1.8}]}, {"of": "Backwards from the path's end over the saddle.", "rates": [{"celsius": 25, "log10_per_second": {"r²SCAN+rVV10": -3.7, "CCSD(T) on a cluster": -6.7, "HSE06-D3(BJ)": -4.6, "rev-vdW-DF2": -5.7, "RPBE": null, "ωB97M-V": -7.5}, "spread_in_decades": 3.8}, {"celsius": 250, "log10_per_second": {"r²SCAN+rVV10": 3.3, "CCSD(T) on a cluster": 1.6, "HSE06-D3(BJ)": 2.8, "rev-vdW-DF2": 2.2, "RPBE": null, "ωB97M-V": 1.1}, "spread_in_decades": 2.2}, {"celsius": 600, "log10_per_second": {"r²SCAN+rVV10": 7.0, "CCSD(T) on a cluster": 6.0, "HSE06-D3(BJ)": 6.8, "rev-vdW-DF2": 6.4, "RPBE": null, "ωB97M-V": 5.8}, "spread_in_decades": 1.2}]}]}, "notes": ["A separate search over sites and conformers found no product of this equation alone that lies more than 0.05 eV below this path's."], "states": {"about": "All of these are r²SCAN+rVV10's, unless a key names another method. An atom's number is its place in the cell, and a bonded neighbour is any atom within about 1.3 times the sum of the covalent radii, which at a saddle can be a mere contact. Energies count from the surface before the step, with any arriving gas far away. An imaginary wavenumber is from DFT's curvature along a direction that the optimiser's model gave, so its size is a lower limit. Stiff vibrations are the harmonic ones above 1300 cm⁻¹, of the atoms around the reacting bonds alone. Bader's charges are left out where their basins were doubtful, and on a slab with covalent bonds between like atoms, where their signs can mislead. Löwdin's are on another scale, and are too positive by the electrons that their orbitals miss, as their mean shows. A slab's gap and edges are those of the whole thin slab at its k-points, surface states and underside included, so they aren't the material's own. Those points omit Γ, so they can overstate even the slab's gap, and serve only to compare states. Where a molecule has no bound empty level, its LUMO is a state of its box. The dipole is the whole cell's, and is positive where its positive end is on top.", "in_order": [{"state": "the surface before the step", "is": "a minimum", "energy_eV": 0.0, "lengths_Å": {"Si46–O75": 3.52, "Ge72–O75": 1.77, "Ge72–Si46": 2.37}, "stiff_vibrations_per_cm": [3794, 3806, 3815], "bonded_neighbours_Å": {"Si46": "Si43 2.34, Si45 2.34, Si37 2.34, Ge72 2.37", "Ge72": "O75 1.77, O73 1.78, O77 1.78, Si46 2.37", "O75": "H76 0.96, Ge72 1.77"}, "loewdin_charges_e": {"Si46": -0.01, "Ge72": 1.29, "O75": -0.75, "mean of all atoms": 0.04}, "gap_eV": {"r²SCAN+rVV10": 1.42, "HSE06-D3(BJ)": 1.85}, "band_edges_from_the_vacuum_eV": {"r²SCAN+rVV10": {"highest_filled": -5.15, "lowest_empty": -3.73}, "HSE06-D3(BJ)": {"highest_filled": -5.41, "lowest_empty": -3.56}}, "dipole_e_Å": -0.07}, {"state": "the path's start", "is": "a minimum", "energy_eV": 0.0, "lengths_Å": {"Si46–O75": 3.34, "Ge72–O75": 1.78, "Ge72–Si46": 2.37}}, {"state": "the saddle", "is": "a saddle", "energy_eV": 1.08, "lengths_Å": {"Si46–O75": 2.11, "Ge72–O75": 1.93, "Ge72–Si46": 2.46}, "angles_deg": {"Ge72–O75–Si46": 75, "Ge72–Si46–O75": 49}, "imaginary_wavenumber_per_cm": 192, "stiff_vibrations_per_cm": [3702, 3799, 3805], "bonded_neighbours_Å": {"Si46": "O75 2.11, Si37 2.34, Si43 2.37, Si45 2.38, Ge72 2.46", "Ge72": "O77 1.77, O73 1.78, O75 1.93, Si46 2.46", "O75": "H76 0.97, Ge72 1.93, Si46 2.11"}, "loewdin_charges_e": {"Si46": 0.28, "Ge72": 1.1, "O75": -0.72, "mean of all atoms": 0.04}, "gap_eV": {"r²SCAN+rVV10": 1.41, "HSE06-D3(BJ)": 1.83}, "dipole_e_Å": -0.02}, {"state": "the path's end", "is": "a minimum", "energy_eV": 0.1, "lengths_Å": {"Si46–O75": 1.68, "Ge72–O75": 2.47, "Ge72–Si46": 3.92}, "stiff_vibrations_per_cm": [3491, 3776, 3836], "bonded_neighbours_Å": {"Si46": "O75 1.68, Si37 2.34, Si43 2.35, Si45 2.35", "Ge72": "O73 1.80, O77 1.82", "O75": "H76 0.98, Si46 1.68"}, "loewdin_charges_e": {"Si46": 0.6, "Ge72": 0.83, "O75": -0.71, "mean of all atoms": 0.04}, "gap_eV": {"r²SCAN+rVV10": 1.41, "HSE06-D3(BJ)": 1.84}, "dipole_e_Å": -0.03}, {"state": "the surface after the step", "is": "a minimum", "lengths_Å": {"Si46–O75": 1.66}, "stiff_vibrations_per_cm": [3837], "bonded_neighbours_Å": {"Si46": "O75 1.66, Si37 2.34, Si45 2.35, Si43 2.35", "O75": "H76 0.96, Si46 1.66"}, "loewdin_charges_e": {"Si46": 0.64, "O75": -0.74, "mean of all atoms": 0.04}, "gap_eV": {"r²SCAN+rVV10": 1.41, "HSE06-D3(BJ)": 1.84}, "band_edges_from_the_vacuum_eV": {"r²SCAN+rVV10": {"highest_filled": -4.97, "lowest_empty": -3.56}, "HSE06-D3(BJ)": {"highest_filled": -5.21, "lowest_empty": -3.38}}, "dipole_e_Å": 0.04}, {"state": "the leaving gas", "is": "a molecule of GeH₂O₂", "stiff_vibrations_per_cm": [3778, 3830], "bonded_neighbours_Å": {"Ge72": "O77 1.77, O73 1.80"}, "loewdin_charges_e": {"Ge72": 0.85, "mean of all atoms": 0.04}, "homo_lumo_gap_eV": {"r²SCAN+rVV10": 4.55, "HSE06-D3(BJ)": 5.35}}]}, "structures": {"about": "Positions in Å of the reacting groups and the atoms that hold them, with the vacuum along +z. The minima and saddles are r²SCAN+rVV10's. The slab is periodic in its plane, so two bonded atoms may be printed a cell apart.", "the path's start": "Si37 5.78 5.56 13.76; Si43 1.91 5.56 13.77; Si45 3.85 2.20 13.76; Si46 3.85 4.44 14.47; Ge72 3.87 4.41 16.84; O73 5.22 3.56 17.61; H74 6.08 3.86 17.30; O75 3.81 6.11 17.36; H76 3.59 6.18 18.30; O77 2.49 3.60 17.60; H78 2.78 2.79 18.03", "the saddle": "Si37 5.79 5.56 13.78; Si43 1.92 5.55 13.78; Si45 3.84 2.28 13.74; Si46 3.87 4.49 14.60; Ge72 4.33 3.92 16.95; O73 5.61 4.17 18.16; H74 6.47 4.32 17.75; O75 3.78 5.67 16.35; H76 2.94 6.01 16.70; O77 2.99 3.45 18.00; H78 3.30 3.36 18.91", "the path's end": "Si37 5.77 5.55 13.77; Si43 1.92 5.55 13.75; Si45 3.85 2.22 13.76; Si46 3.85 4.45 14.52; Ge72 5.14 3.61 18.13; O73 4.86 5.03 19.19; H74 5.64 5.56 19.35; O75 3.89 4.51 16.20; H76 3.21 4.01 16.70; O77 3.42 3.03 18.32; H78 2.99 3.55 19.01"}, "run_times": ["relaxations with the learned potential PET-MAD and D3(BJ) (78 atoms): 85 s on 8 vCPUs (Intel Xeon).", "r²SCAN+rVV10 relaxation, with the learned potential PET-MAD choosing the steps, 8 runs (73 to 78 atoms): 33 to 70 s each on 16 vCPUs (AMD EPYC, Intel Xeon).", "r²SCAN+rVV10 single point, with a search for lower electronic states, 11 runs (73 to 78 atoms): 46 to 107 s each on 16 vCPUs (AMD EPYC, Intel Xeon, Intel Xeon 6975P-C).", "search for the step's paths with the learned potential PET-MAD and D3(BJ) (78 atoms): 677 s on 16 vCPUs (AMD EPYC).", "starts for a second search with the learned potential PET-MAD and D3(BJ) (78 atoms): 205 s on 8 vCPUs (Intel Xeon).", "searches for saddles and their ends with a learned potential, and not DFT (78 atoms): 41 s on one shared H100.", "single points on a second search's paths with the learned potential PET-MAD and D3(BJ) (78 atoms): 54 s on 4 vCPUs (Intel Xeon).", "r²SCAN+rVV10 search for saddles and their ends in the DFT code, with the learned potential PET-MAD choosing the steps (78 atoms): 669 s on 16 vCPUs (AMD EPYC).", "search for the lowest product with the learned potential PET-MAD and D3(BJ) (78 atoms): 170 s on 16 vCPUs (Intel Xeon).", "first guesses at the step's saddles with the learned potential PET-MAD and D3(BJ) (78 atoms): 325 s on 16 vCPUs (AMD EPYC).", "relaxations with a learned potential, and not DFT (73 atoms): 7 s on one shared H100.", "checks of the proposed structures with the learned potential PET-MAD and D3(BJ) (78 atoms): 47 s on 8 vCPUs (AMD EPYC).", "r²SCAN+rVV10 relaxation of a molecule in the DFT code, with the learned potential PET-MAD choosing the steps (5 atoms): 50 s on 8 vCPUs (Intel Xeon).", "r²SCAN+rVV10 single point of a molecule in the DFT code, with a search for lower electronic states (5 atoms): 43 s on 8 vCPUs (AMD EPYC).", "rev-vdW-DF2 single point of a molecule in the DFT code, with a search for lower electronic states (5 atoms): 28 s on 8 vCPUs (AMD EPYC 9755).", "RPBE single point of a molecule in the DFT code, with a search for lower electronic states (5 atoms): 16 s on 8 vCPUs (AMD EPYC 9755).", "HSE06-D3(BJ) single point of a molecule in the DFT code, with a search for lower electronic states (5 atoms): 25 s on 8 vCPUs (AMD EPYC 9755).", "ωB97M-V single point of a molecule in the DFT code, with a search for lower electronic states (5 atoms): 99 s on 8 vCPUs (AMD EPYC 9755).", "rev-vdW-DF2 single point, with a search for lower electronic states (78 atoms): 89 s on 16 vCPUs (AMD EPYC 9755).", "RPBE single point, with a search for lower electronic states (78 atoms): 43 s on 16 vCPUs (Intel Xeon).", "HSE06-D3(BJ) single point, with a search for lower electronic states (78 atoms): 479 s on 16 vCPUs (AMD EPYC).", "ωB97M-V single point, with a search for lower electronic states (78 atoms): 1,336 s on 16 vCPUs (AMD EPYC).", "rev-vdW-DF2 single points on 3 structures in the DFT code, with a search for lower electronic states (78 atoms): 239 s on 16 vCPUs (Intel Xeon).", "RPBE single points on 3 structures in the DFT code, with a search for lower electronic states (78 atoms): 128 s on 16 vCPUs (Intel Xeon 6975P-C).", "HSE06-D3(BJ) single points on 3 structures in the DFT code, with a search for lower electronic states (78 atoms): 785 s on 16 vCPUs (AMD EPYC).", "ωB97M-V single points on 3 structures in the DFT code, with a search for lower electronic states (78 atoms): 3,306 s on 16 vCPUs (AMD EPYC).", "r²SCAN+rVV10 force constants by finite differences in the DFT code, 4 runs (73 to 78 atoms): 442 to 2,065 s each on 16 vCPUs (AMD EPYC, Intel Xeon).", "r²SCAN+rVV10 force constants by finite differences in the DFT code (5 atoms): 184 s on 8 vCPUs (AMD EPYC 9755).", "single points of a molecule or a capped cluster in HSE06-D3(BJ), ωB97M-V, r²SCAN+rVV10, in a triple-zeta basis, in the DFT code, 5 runs (5 to 20 atoms): 6 to 30 s each on 8 vCPUs (AMD EPYC 9755, Intel Xeon).", "CCSD(T) of a molecule or a capped cluster in a triple-zeta basis, with MP2 in a quadruple-zeta one, in the DFT code, 3 runs (20 atoms): 137 to 205 s each on 16 vCPUs (AMD EPYC 9755, Intel Xeon).", "CCSD(T) of a molecule or a capped cluster in a triple-zeta basis, with MP2 in a quadruple-zeta one, in the DFT code, 2 runs (5 to 15 atoms): 15 to 66 s each on 8 vCPUs (AMD EPYC 9755, Intel Xeon)."]}